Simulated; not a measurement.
{"formula": "BaLa2Te3", "space_group": "P-3m1", "property": "relaxed structure and formation energy", "method": {"name": "r²SCAN+rVV10", "program": "dft", "known_error": "On compounds with a large volume per atom in our tests, it missed measured formation enthalpies by 0.06 eV per atom and volumes by 1.7% on average. Its competing phases and elements may have used one too. Put on one zero, their energies agreed within 0.13 meV per atom in nine of ten, but about one magnetic run in fifty ended in another state."}, "notes": ["A learned potential took the relaxation's first steps, and DFT finished it. No distortion of lower symmetry was looked for, except any that an order of spins or orbitals brings, so the crystal may be unstable against one.", "The values with spin–orbit coupling rest on a further run, with no atom moved. All the others leave it out.", "The hull is built from a list of measured and predicted phases of these elements, in the same method. Most of those were relaxed by a learned potential and then loosely by DFT, which in a few left the potential's cell as it was.", "The states at the Fermi level are averaged over about 0.1 eV.", "A label such as Te1 counts that element's sites, in the structure's order.", "The formation energy is relative to bcc Ba, double hcp La and trigonal Te.", "Our list of phases has no other structure of this formula, so none was compared."], "structure": {"cell": {"a": 4.669, "c": 11.56}, "sites": [["Ba", "1a", 0, 0, 0], ["La", "2d", "1/3", "2/3", 0.3479], ["Te", "1b", 0, 0, 0.5], ["Te", "2d", "1/3", "2/3", 0.8153]], "relaxed_in": "r²SCAN+rVV10", "before_relaxation": {"source": "a calculated one from the Open Quantum Materials Database", "space_group": "P-3m1", "cell": {"a": 4.683, "c": 11.665}, "sites": [["Ba", "1a", 0, 0, 0], ["La", "2d", "1/3", "2/3", 0.348], ["Te", "1b", 0, 0, 0.5], ["Te", "2d", "1/3", "2/3", 0.8134]]}}, "values": {"formation_energy_eV_per_atom": -1.918, "energy_above_hull_meV_per_atom": 15, "cohesive_energy_eV_per_atom": 4.95, "band_gap_eV": 0.0, "states_at_fermi_level_per_eV_per_atom": 0.47, "unenhanced_sommerfeld_coefficient_mJ_per_K2_per_mol_of_atoms": 1.1, "density_g_per_cm3": 6.07, "volume_Å3_per_atom": 36.37, "magnetic_order": "none", "formation_energy_with_spin_orbit_eV_per_atom": -1.912, "band_gap_with_spin_orbit_eV": 0.0, "states_at_fermi_level_with_spin_orbit_per_eV_per_atom": 0.47, "dimensions_of_bonding": 3, "is_polar": false, "nearest_neighbours_Å": {"La–Te": 3.22, "Ba–Te": 3.44}, "neighbours": {"Ba": "6 Te at 3.44 Å [BaTe₆ octahedron, angles 86 to 94°]", "La": "6 Te (3 at 3.22 and 3 at 3.29 Å) [LaTe₆ octahedron]", "Te1": "6 La at 3.22 Å", "Te2": "3 La at 3.29 Å and 3 Ba at 3.44 Å"}, "lowest_mixture_of_other_formulas": [{"formula": "LaTe", "space_group": "Fm-3m", "share_of_atoms": 0.667, "formation_energy_eV_per_atom": -1.842, "structure_is_from": "the Materials Project"}, {"formula": "BaTe", "space_group": "Fm-3m", "share_of_atoms": 0.333, "formation_energy_eV_per_atom": -2.114, "structure_is_from": "the Materials Project"}], "energy_above_that_mixture_meV_per_atom": 15}, "notes_on_the_results": {"notes": ["Through its 6 Te, Ba shares edges with 6 Ba and 6 La, and corners with 6 La. Through its 6 Te, La shares edges with 3 Ba and 9 La, and corners with 3 Ba and 3 La (La–Te–La 180°).", "The relaxed crystal is itself among the listed phases, one from OQMD.", "No lower state came from starting with parallel or opposed spins."]}, "run_times": {"relaxation_and_ground_state": ["The learned potential PET-MAD, first guess at the structure, which DFT may not use (6 atoms): 13 s on 4 vCPUs (Intel Xeon).", "r²SCAN+rVV10 single point, 7 runs (6 atoms): from 7 s (144 k-points, light settings) to 14 s (144 k-points, spin-polarised, light settings) on 4 vCPUs (AMD EPYC), summing to 74 s.", "r²SCAN+rVV10 single point, 4 runs (12 atoms, spin-polarised, light settings): from 9 s to 13 s (both of those: 128 k-points) on 16 vCPUs (AMD EPYC), summing to 42 s.", "r²SCAN+rVV10 relaxation, 2 runs (6 atoms, 4 steps): 10 s (243 k-points) and 13 s (540 k-points) on 16 vCPUs (AMD EPYC).", "r²SCAN+rVV10 single point with band energies (6 atoms, 243 k-points, bands at 139 k-points): 11 s on 16 vCPUs (AMD EPYC).", "r²SCAN+rVV10 single point with density of states (6 atoms, 72 k-points, 576-point k-mesh for the density of states): 11 s on 4 vCPUs (AMD EPYC).", "r²SCAN+rVV10+SOC single point with density of states (6 atoms, 72 k-points, 576-point k-mesh for the density of states): 16 s on 16 vCPUs (AMD EPYC).", "Together these used 31 vCPU-minutes."]}}